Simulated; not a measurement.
{"formula": "SrMg2Ir2", "space_group": "I4/mmm", "property": "orbital make-up of the electronic states", "method": {"name": "r²SCAN, with Löwdin's projections of the states", "program": "our DFT code", "known_error": "In our tests on 61 crystals, our DFT code and VASP agreed within 0.05 eV on a centre and 1 point on a share nine times in ten, but another choice of orbitals often changes a share by 10 to 60% of itself, and typically moves a centre by 0.1 eV, or by 0.3 for an early metal's d and 0.7 for a metal's p."}, "notes": ["Our DFT code projects the states on free atoms' orbitals, made orthogonal by Löwdin's method, and our own script averages over energy, so counts and shares are approximate.", "A shell's centre is the mean energy of the middle 80% of its filled states, over all its element's atoms, and its marks are the means around their 10% and 90% points. Its count includes its share of the bonds, so a formally empty shell has one too.", "Energies are from the Fermi level, and states are counted down to −12 eV. A shell may have gaps between its marks, so its centre is a mean and needn't be a level. Weight in a distant band can pull a mark far out, and the centre too.", "Densities of states are of both spins, and are converged to about 5%, except beside narrow peaks and in dips. Those at the Fermi level are averaged over about 0.1 eV, so beside a steep edge they take in its tail.", "The rest of the states lies in shells that aren't named, such as most elements' outer s, or in no orbital, as between the atoms. Most metals' empty p shells aren't projected on, so their neighbours' counts and shares take in part of that weight.", "The empty d shell of Sr is projected on for the shares, and not for the counts.", "The d shell of Sr is wide enough to take in part of the neighbours' states, so its weight at the Fermi level can be too high.", "These states are calculated without spin–orbit coupling, which would split Ir 5d."], "caution": "The crystal's structure or ground state is in some doubt; see the notes after the results.", "structure": {"cell": {"a": 4.397, "c": 10.942}, "sites": [["Sr", "2a", 0, 0, 0], ["Mg", "4d", 0, 0.5, 0.25], ["Ir", "4e", 0, 0, 0.3893]], "relaxed_in": "r²SCAN", "starting_structure": "a calculated one from the Open Quantum Materials Database"}, "values": {"filled_shells": {"Ir 5d": {"electrons_per_atom": 8.6, "centre_eV": -1.91, "lower_mark_eV": -3.3, "upper_mark_eV": -0.6}}, "states_at_the_fermi_level_per_eV_per_atom": 0.17, "mean_states_per_eV_per_atom_in_ranges_from_the_fermi_level": {"−1.5 to 0 eV": 1.1, "−0.3 to 0 eV": 0.36, "0 to 0.3 eV": 0.27, "0 to 1.5 eV": 0.35}, "shares_at_the_fermi_level_percent": {"Ir 5d": 72, "Sr 4d": 6, "the rest": 22}, "states_at_the_fermi_level_per_eV_per_atom_of_its_element": {"Sr 4d": 0.055, "Ir 5d": 0.32}}, "ground_state": {"method": "r²SCAN", "program": "our DFT code", "energy_above_hull_meV_per_atom": 75, "magnetic_order": "none"}, "notes_on_the_results": {"notes": ["Within 1.5 eV of the Fermi level the density of states, per eV and atom and averaged over about 0.1 eV, is highest (2.26) at −0.70 eV. It stays above half of that from −0.83 to −0.48 eV. Within 1.5 eV of the Fermi level it is lowest (0.16) at −0.05 eV.", "The remaining notes are on the crystal's structure and ground state.", "The ground state's bands, in r²SCAN, touch or overlap only slightly, and that functional can close a real gap.", "Spin–orbit coupling takes the ground state's density of states at the Fermi level from 0.17 to 0.25 per eV per atom."]}, "run_times": {"this_property": ["Our DFT code, r²SCAN single point with density of states, 2 runs (5 atoms, 9×9×9 k-mesh, 16×16×16 k-mesh for the density of states): 23 to 24 s each on 4 vCPUs (AMD EPYC).", "Of these, the runs added for the analysis of the shells (methods run: r²SCAN) used 96 vCPU-seconds.", "Of these, the runs added for the analysis of the Fermi level (methods run: r²SCAN) used 92 vCPU-seconds.", "A calculation may also rest on runs that weren't added for it."]}}